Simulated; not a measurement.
{"material": "amorphous Si₇₅La₁₁Ba₈K₆ oxide", "nominal_atomic_percent": {"Ba": 2.88, "K": 2.16, "La": 3.96, "O": 63.96, "Si": 27.03}, "how_its_cells_were_made": "The learned potential PET-MAD-S 1.6 cooled 6 melts of about 100 atoms (starting temperature 3900 to 4500 K) at 85 to 99 K/ps, with its pressure corrected to DFT's, to 45% of their starting temperature, and then to 300 K in a few ps. VASP, in r²SCAN+rVV10 without spin, then relaxed each glass's atoms and volume at 0 K. Springs kept the hot anions from pairing. So fast a quench leaves more disorder than a real glass has, and the composition may really crystallise or unmix.", "cell": "Number 2 of 6. One cell's values scatter about the glass's.", "atoms_in_the_cell": {"Ba": 3, "K": 2, "La": 4, "O": 64, "Si": 27}, "structure": {"method": "A learned potential's quench, last relaxed in r²SCAN+rVV10 by our DFT code.", "cubic_cell_side_angstrom": 11.381, "positions_angstrom": {"Ba": [[1.08, 5.2, 4.32], [9.48, 7.65, 7.49], [6.72, 5.38, 9.5]], "K": [[7.48, 8.87, 0.05], [9.66, 11.26, 5.87]], "La": [[8.67, 0.41, 2.08], [9.31, 5.27, 1.42], [5.03, 5.82, 4.76], [5.84, 9.19, 4.2]], "O": [[3.16, 2.73, 7.7], [6.08, 0.04, 4.14], [7.94, 2.05, 9.82], [0.21, 4.53, 1.89], [10.3, 3.33, 5.79], [7.11, 0.31, 0.26], [3.49, 4.38, 3.47], [10.02, 6.14, 5.58], [3.96, 1.67, 3.38], [2.37, 2.76, 5.14], [2.79, 6.94, 10.32], [3.32, 10.41, 3.95], [6.03, 4.46, 2.13], [3.48, 4.92, 6.27], [4.68, 11.14, 1.94], [5.15, 3.1, 5.07], [5.72, 10.06, 7.7], [8.23, 3.22, 1.19], [0.59, 11.21, 11.2], [7.13, 7.84, 8.35], [1.16, 2.35, 0.46], [9.69, 2.09, 7.93], [3.87, 5.21, 8.8], [7.16, 6.22, 0.6], [2.99, 7.13, 4.9], [0.7, 8.01, 5.69], [10.77, 9.1, 9.87], [2.74, 0.5, 6.24], [8.87, 4.37, 3.94], [9.8, 7.12, 0.15], [0.07, 6.58, 9.57], [4.63, 7.78, 8.7], [9.97, 0.16, 9.59], [2.9, 9.28, 1.61], [5.71, 0.78, 9.41], [0.99, 8.23, 3.07], [7.66, 3.03, 5.97], [0.72, 1.96, 7.04], [7.91, 0.13, 8.02], [2.51, 6.69, 1.6], [7.86, 9.39, 2.77], [0.8, 8.18, 0.4], [6.38, 1.9, 2.41], [9.17, 5.37, 9.08], [2.31, 7.14, 7.62], [4.64, 5.8, 0.37], [5.58, 3.75, 7.51], [2.2, 4.63, 0.03], [7.28, 5.87, 5.4], [11.36, 4.24, 8.15], [8.82, 6.93, 3.42], [10.21, 9.2, 4.07], [8.0, 8.75, 5.26], [8.98, 1.63, 4.17], [5.86, 1.2, 6.82], [5.4, 7.96, 6.18], [10.83, 1.04, 1.95], [2.85, 9.37, 6.33], [5.55, 7.03, 2.68], [5.95, 2.74, 11.33], [2.0, 0.35, 1.96], [0.93, 10.42, 4.81], [9.59, 10.26, 0.54], [10.99, 4.28, 10.8]], "Si": [[6.63, 1.4, 10.62], [6.12, 2.72, 6.33], [8.71, 5.85, 4.73], [0.82, 3.92, 0.52], [3.95, 4.15, 7.56], [1.78, 8.13, 1.65], [11.03, 7.71, 10.73], [10.85, 2.97, 7.27], [10.57, 10.52, 10.72], [3.04, 5.98, 0.24], [5.31, 0.86, 3.02], [3.36, 6.8, 8.82], [3.16, 10.71, 2.31], [3.72, 3.02, 4.22], [8.93, 3.01, 4.9], [8.89, 1.11, 8.91], [0.74, 0.89, 1.06], [10.7, 5.1, 9.41], [5.79, 8.4, 7.68], [8.72, 8.55, 3.83], [2.47, 10.58, 5.34], [2.33, 7.83, 6.15], [0.37, 8.93, 4.38], [5.85, 5.99, 1.49], [2.25, 2.0, 6.57], [6.65, 3.14, 1.4], [6.25, 0.16, 8.0]]}}, "density": {"method": "The volume that VASP's r²SCAN+rVV10 gave after the learned potential's quench.", "known_error": "It was 4% from the measured density (root mean square) in 45 oxide glasses and dense films.", "g_per_cm3": 3.19}, "thermal_conductivity": {"method": "Calculated by the harmonic theory of Allen and Feldman, in r²SCAN+rVV10 without spin, by our plane-wave PAW DFT code. That relaxed the cell's atoms again at its volume, to 0.003 eV/Å, and found its force constants by perturbation theory, at 500 eV and Γ. They were interpolated to 4×4×4 wavevectors, with the long-ranged forces of the Born charges. A mode's diffusivity sums its couplings to the others by the heat flux, and we gave that sum's delta function a Gaussian's standard deviation of 1.4 meV, which is four spacings of the lower half of the modes. The modes have Bose–Einstein statistics, and the structure is frozen at every temperature. Anharmonicity, the long free paths of sound waves, any electrons' heat and a film's interfaces are left out.", "known_error": "It usually reads low, and it failed its check on films. For about 55 bulk oxide glasses at room temperature, it gave a median 0.8 of the measured value, and 0.65 to 1.1 for eight in ten. About a quarter of those were measured as diffusivities, which we multiplied by our own heat capacities. For 19 oxide and nitride films the median was 0.8 too, but that range was 0.5 to 1.6, and it predicted the changes between one laboratory's films no better than assuming none. In–Zn and In–Ga–Zn oxides read 0.45 to 0.75, and no oxide of Hf or Zr could be checked. Other temperatures are nearly unchecked, and the cold values can be much lower still, as Si₃N₄'s was at 100 K.", "at_300_k_w_per_m_k": 0.699, "along_x_y_and_z_at_300_k_w_per_m_k": [0.648, 0.868, 0.581], "by_temperature_w_per_m_k": {"100 K": 0.364, "150 K": 0.492, "200 K": 0.582, "250 K": 0.649, "300 K": 0.699, "400 K": 0.769, "500 K": 0.814, "600 K": 0.843}}, "dielectric_response": {"method": "Perturbation theory in r²SCAN+rVV10 by our DFT code, on a shifted 2×2×2 mesh, with the ions' part from the harmonic modes at Γ. One soft mode can dominate that part in a cell.", "known_error": "These weren't themselves checked against measurements. In 356 oxide cells both constants were a median 2% above those of a method in VASP, whose static constant erred by about 25% against measured oxides. That one was 1.6 to 1.8 times too high for five of nine films with much La or Zr, and only 0.4 to 0.6 of the four highest measured constants, those of Nb₂O₅, SrTa₂O₆, LaLuO₃ and a bismuth borate.", "electronic_dielectric_constant": 2.53, "static_dielectric_constant": 7.08, "mean_born_charges_e": {"Ba": 2.6, "K": 1.2, "La": 3.77, "O": -1.75, "Si": 3.2}}, "run_times": ["r²SCAN+rVV10 relaxation, perturbation theory with a field and Allen–Feldman sums in our DFT code (100 atoms): 514 s on 16 vCPUs (AMD EPYC)."]}